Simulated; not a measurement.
{"formula": "VPd2", "space_group": "Immm", "property": "pair of antisites", "of": {"defect": "Pd and V on each other's sites", "charge": 0}, "method": {"name": "r²SCAN supercell, relaxed in a fixed cell", "program": "dft", "known_error": "It wasn't checked against measurement; in seven tests a larger cell changed it by up to 0.34 eV, and may change it by more where the two atoms aren't neighbours or leave their sites."}, "notes": ["Two nearby atoms of unlike elements, from among Pd and V, were exchanged in an antiferromagnetic supercell of 48 atoms that repeats every 9.4 Å, and all atoms were relaxed in the fixed cell.", "The remaining notes are on the crystal's structure and ground state.", "r²SCAN can give a metal moments that are too large, or that the real one lacks, and can choose the wrong order.", "r²SCAN's large moments on V made several metals' volumes over 5% too large in our tests."], "caution": "The crystal's structure or ground state is in some doubt; see the notes after the results.", "structure": {"cell": {"a": 2.747, "b": 3.805, "c": 8.283}, "sites": [["V", "2a", 0, 0, 0], ["Pd", "4i", 0, 0, 0.3367]], "relaxed_in": "r²SCAN", "starting_structure": "a measured one from the Crystallography Open Database"}, "values": {"energy_to_exchange_two_nearby_atoms_eV": 0.86}, "ground_state": {"method": "r²SCAN", "program": "dft", "energy_above_hull_meV_per_atom": 0, "magnetic_order": "antiferromagnetic"}, "notes_on_the_results": {"notes": ["The cheapest pair is Pd–V (2.79 Å), whose exchange takes 0.86 eV.", "The mean distance to the atoms that were nearest to each site goes from 2.74 to 2.72 Å with V on Pd's site (8 Pd and 4 V) and from 2.73 to 2.73 Å with Pd on V's site (3 V and 9 Pd, which end at 2.64 to 2.81 Å).", "The exchanged atoms' moments: V +1.8 μB, against +1.6 on its own site. Each is counted in a sphere whose size follows the atom's shortest bond, so part of a change can come from that. It has a net moment of 0.48 μB.", "A learned potential (PET-OMat) gave DFT its first guesses, and found no other low minimum by pushing the atoms around this pair, leaving aside any in which it goes back. Also relaxed: Pd–V (2.71 Å), 0.01 eV higher; Pd–V (2.70 Å), 0.07 eV higher.", "The remaining notes are on the crystal's structure and ground state.", "Learned potentials relaxed some other structures of this formula and put them higher, and DFT didn't calculate them, so one may still be lower.", "In its magnetic order, a distortion strains the crystal by up to 0.3%, which is averaged out in the structure that is given."]}, "run_times": {"this_property": ["The learned potential PET-OMat, relaxations of a supercell with an antisite pair (48 atoms, 3 defect positions): 28 s on 16 vCPUs (AMD EPYC).", "r²SCAN relaxation in a fixed cell, 5 runs (48 atoms, 3×3×3 k-mesh, spin-polarised, 4 steps): 84 s to 3.5 min each on 16 vCPUs (AMD EPYC), summing to 12 min.", "r²SCAN single point, 11 runs (spin-polarised): from 14 s (6 atoms, 12×12×12 k-mesh) to 6.0 min (48 atoms, 6×6×6 k-mesh) on 16 vCPUs (AMD EPYC), summing to 22 min.", "r²SCAN single point (6 atoms, 6×6×6 k-mesh, spin-polarised): 10 s on 4 vCPUs (AMD EPYC).", "r²SCAN single point, 2 runs (48 atoms, 6×6×6 k-mesh, spin-polarised): 5.7 to 6.1 min each on 32 vCPUs (AMD EPYC).", "Together these used 16 vCPU-hours.", "Its runs, timed or not, include those on the perfect crystal."]}}